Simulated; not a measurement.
{"formula": "Mn2Rh", "space_group": "Pnma", "property": "magnetic ground state among collinear orders", "method": {"name": "r²SCAN", "program": "dft", "known_error": "On metals of V to Ni other than oxides and halides in our tests, it told rightly whether a magnet has a net moment or is an antiferromagnet in 82 of 96, made strong magnets' net moments 14% too large on average, and gave moments to 13 of 22 that have no magnetic order. Its competing phases and elements may have used any of our builds. Put on one zero, their energies agreed within 0.13 meV per atom in nine of ten, but about one magnetic run in fifty ended in another state."}, "notes": ["The moments are spins alone, and a site's is that within a sphere whose radius is about 0.4 of its atom's shortest bond.", "A label such as Mn1 counts that element's sites, in the structure's order.", "Plain r²SCAN's moments in the antiferromagnetic metals that we tested were about right where the measured ones are large, but 1 to 2 μB too high where those are about 2 μB or less. Plain r²SCAN also gives moments, small or large, to many metals that have no magnetic order.", "r²SCAN's large moments on Mn made several metals' volumes over 5% too large in our tests."], "caution": "Some of these results are doubtful; see the notes after them.", "structure": {"cell": {"a": 5.421, "b": 3.821, "c": 8.118}, "sites": [["Mn", "4c", 0.1117, 0.25, 0.2627], ["Mn", "4c", 0.1354, 0.25, 0.9185], ["Rh", "4c", 0.1367, 0.25, 0.5883]], "relaxed_in": "r²SCAN", "starting_structure": "a calculated one from the Alexandria database"}, "values": {"magnetic_order": "antiferromagnetic", "kind_of_order_is_decided_in_this_method": true, "net_moment_μB_per_formula_unit": 0.0, "site_moments_μB": {"Mn1": [3.79, -3.79], "Mn2": [3.83, -3.83], "Rh": [0.14, -0.14]}, "list_of_orders": [{"order": "the ground state's order (spins opposed in all of the Mn1–Mn2 pairs at 2.67 Å, none of the Mn1–Mn1 pairs at 2.72 Å and all of the Mn2–Mn2 pairs at 2.75 Å)", "energy_meV_per_magnetic_atom": -423}, {"order": "spins opposed in all of the Mn1–Mn2 pairs at 2.67 Å, all of the Mn1–Mn1 pairs at 2.72 Å and all of the Mn2–Mn2 pairs at 2.75 Å", "energy_meV_per_magnetic_atom": -368}, {"order": "spins opposed in all of the Mn1–Mn2 pairs at 2.67 Å, none of the Mn1–Mn1 pairs at 2.72 Å and none of the Mn2–Mn2 pairs at 2.75 Å", "energy_meV_per_magnetic_atom": -318}, {"order": "parallel spins", "energy_meV_per_magnetic_atom": 0}]}, "ground_state": {"method": "r²SCAN", "program": "dft", "energy_above_hull_meV_per_atom": 0}, "notes_on_the_results": {"notes": ["By their coarse meshes of k-points, the list's energies can be several meV off.", "Spins are opposed in all of the Mn1–Mn2 pairs at 2.67 Å and in none of the Mn1–Mn1 pairs at 2.72 Å. The spins form alternating (010) layers, 1.9 Å apart.", "This is the lowest state found from 63 collinear starts. The list's distances and energies, per Mn, are from rougher runs with fewer k-points, on one structure close to the final one. With the two compared states relaxed and with the full k-points, this state lies 242 meV per Mn below parallel spins. The list leaves out further states, from −301 up."]}}